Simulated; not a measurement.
{"formula": "C12H14CaN4O8", "space_group": "C2/c", "property": "orbital make-up of the electronic states", "method": {"name": "r²SCAN+rVV10, with Löwdin's projections of the states", "program": "our DFT code", "known_error": "In our tests on 61 crystals, our DFT code and VASP agreed within 0.05 eV on a centre and 1 point on a share nine times in ten, but another choice of orbitals often changes a share by 10 to 60% of itself, and typically moves a centre by 0.1 eV, or by 0.3 for an early metal's d and 0.7 for a metal's p."}, "notes": ["Our DFT code projects the states on free atoms' orbitals, made orthogonal by Löwdin's method, and our own script averages over energy, so counts and shares are approximate.", "A shell's centre is the mean energy of the middle 80% of its filled states, over all its element's atoms, and its marks are the means around their 10% and 90% points. Its count includes its share of the bonds, so a formally empty shell has one too.", "What a shell has below the lowest energy that is counted, as in the 2s bands of N, O and F, is left out, so its count can be short.", "Energies are from the valence-band top, and states are counted down to −12 eV. A shell may have gaps between its marks, so its centre is a mean and needn't be a level. Weight in a distant band can pull a mark far out, and the centre too.", "The shares of the highest filled and the lowest empty state are means over any states that are degenerate with them. Those within 0.3 eV can differ, since a flatter band nearby can outweigh that state.", "The rest of the states lies in shells that aren't named, such as most elements' outer s, or in no orbital, as between the atoms. Most metals' empty p shells aren't projected on, so their neighbours' counts and shares take in part of that weight.", "The empty d shell of Ca is projected on for the shares, and not for the counts.", "The d shell of Ca is wide enough to take in part of the neighbours' states, so its weight in the filled states can be too high.", "The remaining notes are on the crystal's structure and ground state.", "In a crystal of molecules, the gap in r²SCAN+rVV10 was typically 35 to 45% narrower than by G₀W₀ in our tests."], "values": {"filled_shells": {"C 2p": {"electrons_per_atom": 2.8, "centre_eV": -4.52, "lower_mark_eV": -8.7, "upper_mark_eV": -0.9}, "O 2p": {"electrons_per_atom": 4.6, "centre_eV": -3.46, "lower_mark_eV": -8.3, "upper_mark_eV": -0.8}, "N 2p": {"electrons_per_atom": 2.7, "centre_eV": -5.16, "lower_mark_eV": -9.1, "upper_mark_eV": -1.0}, "H 1s": {"electrons_per_atom": 0.6, "centre_eV": -5.37, "lower_mark_eV": -9.3, "upper_mark_eV": -1.9}}, "shares_within_0.3_eV_of_the_valence_band_top_percent": {"C 2p": 81, "O 2p": 10, "H 1s": 7, "N 2p": 1, "the rest": 1}, "shares_within_0.3_eV_of_the_conduction_band_bottom_percent": {"O 2p": 53, "N 2p": 37, "C 2p": 4, "Ca 3d": 2, "H 1s": 1, "the rest": 4}, "shares_of_the_highest_filled_state_percent": {"C 2p": 85, "O 2p": 8, "H 1s": 6, "N 2p": 1, "the rest": 1}, "shares_of_the_lowest_empty_state_percent": {"O 2p": 52, "N 2p": 37, "C 2p": 3, "Ca 3d": 2, "H 1s": 2, "the rest": 4}}, "structure": {"cell": {"a": 13.419, "b": 8.24, "c": 15.647, "beta": 113.36}, "sites": [["Ca", "4e", 0, 0.152, 0.25], ["C", "8f", -0.0015, 0.2132, 0.0329], ["C", "8f", 0.0278, 0.275, 0.5556], ["C", "8f", 0.1085, 0.3928, 0.5882], ["C", "8f", 0.1298, 0.3712, 0.4437], ["C", "8f", 0.1597, 0.4419, 0.5313], ["C", "8f", 0.1866, 0.4229, 0.3826], ["O", "8f", 0.1042, 0.0884, 0.8308], ["O", "8f", 0.1453, 0.3363, 0.2974], ["O", "8f", 0.1381, -0.0003, 0.2146], ["O", "8f", 0.2248, 0.2102, 0.7935], ["N", "8f", 0.0514, 0.2593, 0.4116], ["N", "8f", 0.156, 0.101, 0.7794], ["H", "8f", 0.0154, 0.2332, 0.903], ["H", "8f", 0.0625, 0.1237, 0.062], ["H", "8f", 0.1301, 0.446, 0.6566], ["H", "8f", 0.1763, 0.446, 0.8697], ["H", "8f", 0.2009, 0.3272, 0.2712], ["H", "8f", 0.222, 0.5347, 0.5528], ["H", "8f", 0.2739, 0.4009, 0.419]], "relaxed_in": "r²SCAN+rVV10", "starting_structure": "a measured one from the Crystallography Open Database"}, "ground_state": {"method": "r²SCAN+rVV10", "program": "our DFT code", "energy_above_hull_meV_per_atom": 411, "magnetic_order": "none"}, "notes_on_the_results": {"notes": ["The remaining notes are on the crystal's structure and ground state.", "Its volume ends 6% smaller than in the measured structure from which it began. The calculation leaves out thermal and zero-point expansion."]}, "run_times": {"this_property": ["Our DFT code, r²SCAN+rVV10 single point with density of states, 2 runs (78 atoms, 4×4×4 k-mesh, 8×8×8 k-mesh for the density of states): 4.4 to 6.3 min each on 16 vCPUs.", "Of these, the runs added for the analysis of the shells (methods run: r²SCAN+rVV10) used 70 vCPU-minutes.", "Of these, the runs added for the analysis of the band edges (methods run: r²SCAN+rVV10) used 1.7 vCPU-hours.", "A calculation may also rest on runs that weren't added for it."]}}